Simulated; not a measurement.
{"formula": "InGeSe3", "space_group": "P-31m", "property": "electronic permittivity and Born charges", "method": {"name": "HSE06 perturbation theory, with the ions held, on the structure from r²SCAN+rVV10", "program": "dft", "known_error": "In our tests of HSE06 on 19 crystals without moments, the electronic permittivity was typically 2% from the measured one, and at worst 35% too low."}, "notes": ["The indices and the reflectance, at normal incidence, hold well below the gap and above the vibrations, and the polarisability is by Clausius and Mossotti's relation. A single permittivity is a mean over directions, and the single index and the reflectance follow from the mean electronic permittivity. The principal indices are listed lowest first, and the birefringence is their spread.", "Tensors have x along a and y in the plane of a and b, and a Born tensor is that of the atom at its site's listed position, with a row for each direction of the field.", "The structure's stability wasn't tested in HSE06."], "caution": "Some of these results are doubtful; see the notes after them.", "structure": {"cell": {"a": 6.6, "c": 6.791}, "sites": [["In", "2c", "1/3", "2/3", 0], ["Ge", "2e", 0, 0, 0.174], ["Se", "6k", 0.3459, 0, 0.2621]], "relaxed_in": "r²SCAN+rVV10", "starting_structure": "a calculated one, made by putting other elements into a structure from the Materials Project or the Crystallography Open Database and relaxing it with the learned potential PET-OMat"}, "values": {"electronic_permittivity": 7.81, "refractive_index": 2.79, "principal_refractive_indices": [2.39, 2.976, 2.976], "birefringence": 0.586, "reflectance_below_the_gap": 0.224, "electronic_polarisability_Å3_per_formula_unit": 21.2, "electronic_permittivity_tensor": [[8.86, 0, 0], [0, 8.86, 0], [0, 0, 5.71]], "born_charges_e": [{"site": "In", "mean": 3.51, "tensor": [[4.27, 0, 0], [0, 4.27, 0], [0, 0, 1.99]]}, {"site": "Ge", "mean": 1.9, "tensor": [[2.53, 0, 0], [0, 2.53, 0], [0, 0, 0.64]]}, {"site": "Se", "mean": -1.8, "tensor": [[-2.55, 0, 0.41], [0, -1.99, 0], [0.12, 0, -0.88]]}]}, "ground_state": {"method": "r²SCAN+rVV10", "program": "dft", "energy_above_hull_meV_per_atom": 0, "magnetic_order": "none"}, "notes_on_the_results": {"notes": ["The field's k-mesh was a little too coarse. So the response is corrected by two thirds of the change that r²SCAN shows from that mesh to a converged one, since HSE06's electronic permittivity changed by about that share in our tests. Uncorrected, its mean is 7.65.", "Where the gap without exact exchange is narrow or closed, as it is here, HSE06's electronic permittivity can be far off.", "The remaining notes are on the crystal's structure and ground state.", "At its size, the gap in r²SCAN+rVV10 is typically 20 to 40% too narrow, by our tests, and can be under half the real one."]}, "run_times": {"this_property": ["HSE06 single point (10 atoms, 4×4×4 k-mesh): 56 s on 16 vCPUs (Intel Xeon).", "HSE06 DFPT permittivity and Born charges with their ground state (10 atoms, 4×4×4 k-mesh): 15 min on 16 vCPUs (Intel Xeon).", "r²SCAN DFPT permittivity and Born charges with their ground state, 2 runs (10 atoms): 77 s (4×4×4 k-mesh) and 5.0 min (5×5×5 k-mesh, 8×8×8 k-mesh for the field's response in a reduced basis) on 16 vCPUs.", "Together these used 6.0 vCPU-hours."]}}